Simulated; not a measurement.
{"formula": "Cu2AlBSe4", "space_group": "I-4", "property": "point defect", "of": {"defect": "Al vacancy"}, "method": {"name": "r²SCAN supercell at one k-point, searched from several starting structures in PBEsol, corrected for its size, and set against HSE06's band edges", "program": "VASP 6.6.1, with our DFT code for the band edges and the permittivity, and pydefect 0.10.1 for the correction"}, "notes": ["At a charge of −1 or above, the vacancy's holes can bond the anions around it in many ways. So further starting structures brought those anions together, or moved one towards the empty site. The most promising new structures, if any, were also relaxed in r²SCAN, and count where it finds them clearly lower. A still lower one isn't ruled out.", "The remaining notes are on the crystal's structure and ground state.", "r²SCAN puts Cu's and Ag's filled d levels too high, so such a compound's gap is typically 0.6 to 1.1 eV too narrow, and can close."], "caution": "Some of these results are doubtful; see the notes after them.", "values": {"host_band_gap_eV": 2.64, "stable_charges": [0, -1, -2, -3], "further_charges_may_be_stable": true, "transition_levels": [{"charges": "0/-1", "above_valence_band_eV": null, "below_conduction_band_eV": null}, {"charges": "-1/-2", "above_valence_band_eV": null, "below_conduction_band_eV": null}, {"charges": "-2/-3", "above_valence_band_eV": null, "below_conduction_band_eV": null}], "formation_energy_with_fermi_level_at_valence_band_top_eV": {"0": null, "-1": null, "-2": null, "-3": 4.28}, "formation_energy_with_fermi_level_in_mid_gap_eV": null, "growth_for_these_energies": {"favours_the_defect": "most", "chemical_potentials_from_elements_at_0_K_eV": {"Al": -2.47}, "in_equilibrium_with": ["the phases into which the crystal would decompose, in its place", "solid BSe from our own calculations", "solid CuAlSe₂ from the Materials Project", "solid Cu₃BSe₄ from Alexandria", "solid BSe₂ from the Materials Project"]}, "opposite_growth": {"chemical_potentials_from_elements_at_0_K_eV": {"Al": -2.26}, "in_equilibrium_with": ["the phases into which the crystal would decompose, in its place", "solid BSe from our own calculations", "solid CuAlSe₂ from the Materials Project", "solid Cu₃BSe₄ from Alexandria", "solid B₇Se₃ from our own calculations"], "adds_to_formation_energy_eV": 0.21}, "unpaired_electrons": {"-1": 2, "-2": 1, "-3": 0}}, "structure": {"cell": {"a": 5.424, "c": 10.442}, "sites": [["Cu", "2a", 0, 0, 0], ["Cu", "2c", 0, 0.5, 0.25], ["Al", "2b", 0, 0, 0.5], ["B", "2d", 0, 0.5, 0.75], ["Se", "8g", 0.222, 0.2754, 0.8645]], "relaxed_in": "r²SCAN", "starting_structure": "a calculated one from the Open Quantum Materials Database"}, "ground_state": {"method": "r²SCAN", "program": "our DFT code", "energy_above_hull_meV_per_atom": 35, "magnetic_order": "none"}, "notes_on_the_results": {"notes": ["Charges from +1 to −3 were calculated, in a supercell of 48 atoms whose images lie 10.0 Å apart. There, at one mean-value k-point, away from Γ, VASP relaxed 23 defect structures with PBEsol, and then, with r²SCAN, the best at each charge that the defect held. A relaxation stops, often at its first step in the second functional, once it is predicted to gain under 4 meV more in the first or 8 meV in the second, and that gain is counted. One that runs out of steps may have up to 50 meV left. The size correction (after Kumagai and Oba) uses a static permittivity of 9.5.", "Aligned by the mean electrostatic potential, HSE06's valence-band top lies 0.63 eV below r²SCAN's, and its conduction-band bottom 0.16 eV above r²SCAN's, whose gap is 1.84 eV with the supercell's settings. Unless it is said below, a deep level stays put while those edges move, so its depth changes by that edge's shift.", "The level (0/−1) isn't given: a further hole may well be held like the one before it, but this method can't show how deeply. It isn't known whether the defect can turn positive. It isn't clear whether one of its orbitals shifts with a band edge from r²SCAN to HSE06, which leaves its formation energy, its level (−1/−2) and its level (−2/−3) unsettled.", "At a charge of −3, its 4 nearest Se (at first 2.40 Å away) move about 0.15 Å inwards. At a charge of −2, with one unpaired electron and 55% of the atoms' spin on two Se and four Cu, its 4 nearest Se (at first 2.40 Å away) move about 0.1 Å inwards. At a charge of −1, with two unpaired electrons, its 4 nearest Se (at first 2.40 Å away) move about 0.1 Å inwards.", "These energies put the crystal 35 meV per atom above its competing phases of other formulas, so it is taken as level with them, which narrows the chemical potentials' range or fixes them.", "At a charge of −1 the defect can capture an electron from the conduction-band bottom, which frees 1.46 eV. Its luminescence isn't settled, since its level (−1/−2) turns on whether one of its orbitals moves with a band edge, which is in doubt, so these numbers are only for information. The atoms then move, by 1.3 amu^½ Å in mass-weighted distance, and give 0.10 eV to phonons, so the emission peaks at 1.35 eV. Of that relaxation, 0.05 eV is the correction for the cell's size, mostly for the ions' polarisation beyond it. The motion and its forces are only those within the cell. They relax too little within the cell for the phonons' energy to be told from noise, but by a classical estimate the band is 0.17 eV wide at half its height at 300 K. As it came, that energy is 35 meV, for a Huang–Rhys factor of 2.9, which is only for information. The two states' parabolas cross 4.5 eV up, which is the classical barrier to capture without light. Any error in HSE06's gap passes into these energies.", "These further numbers aren't settled. By r²SCAN's own states, at +1, 0, −1, −2 and −3, (0/−1) lies 0.48 eV inside the valence band. A carrier in a wide orbital is counted from its band edge there, and moves with it from r²SCAN to HSE06. The energy of a hole in a wide orbital depends on the cell. At its one k-point, the perfect crystal's highest filled level lies 0.24 eV below the valence-band top. At a charge of −2 the search for a trapped hole found one that is bound by 1.40 eV, but only 16% of it lies on its leading atom. The distortion that traps the hole costs 0.09 eV, so that its light would peak at 1.15 eV.", "With the Fermi level at the conduction-band bottom, Cu on Al's site and a distant vacancy of Cu together cost 1.5 eV less, so there this vacancy may turn into such a pair.", "These numbers aren't settled, and are only for information. With the Fermi level at the valence-band top, the formation energy came out at 1.29 eV or less at a charge of 0, 1.39 eV at −1 and 2.57 eV at −2. A bound isn't a run's energy, but that of the next charge with a weakly bound carrier added. Counted from the valence-band top, the runs put the level (−1/−2) at 1.18 eV and the level (−2/−3) at 1.71 eV. In mid-gap the formation energy came out at −0.06 eV.", "With the Fermi level at the valence-band top, the formation energy is 2.42 eV at a charge of +1. By these runs that charge is never stable, and in a larger cell the defect may not keep it.", "With the Fermi level less than 1.21 eV below the conduction-band bottom its energy is below zero, so it would form until it had pushed the Fermi level back.", "The size correction reaches 2.6 eV, so the energy at a charge of −3 is less sure. Each charge's spin was chosen at a k-point that splits degenerate levels, and in PBEsol unless another came close there, so a higher one may be the true one. HSE06 often makes so wide a gap too narrow, by a few tenths of an eV or, in the widest, by over 2 eV, so levels may lie further from one edge or both than is given, and one just inside the true gap may be missed. The edges' error also passes into the formation energies of charged states, and of those with a shallow or localised carrier."], "on_the_method": {"known_error": "This sort of defect wasn't checked systematically, but donors' levels deeper than 0.1 eV were 0.4 eV from measured ones on average, and anion vacancies' 0.6 eV; formation energies were 0.5 eV off for Schottky and Frenkel pairs, nearly all in halides, and a like calculation of neutral oxygen vacancies was 0.8 eV off."}}, "run_times": {"this_property": ["Our DFT code, r²SCAN single point (8 atoms, 75 k-points): 7 s on 4 vCPUs (AMD EPYC).", "Our DFT code, HSE06 single point with band energies (8 atoms, 75 k-points, bands at 3 k-points): 53 s on 16 vCPUs (AMD EPYC).", "Our DFT code, r²SCAN single point with band energies (8 atoms, 128 k-points, bands at 4 k-points): 8 s on 4 vCPUs (AMD EPYC).", "Our DFT code, r²SCAN DFPT Γ-point phonons, permittivity and Born charges with their ground state (8 atoms, 5×5×5 k-mesh, further k-points of its own for the field's response): 35 s on 16 vCPUs (AMD EPYC).", "pydefect, finite-size charge corrections, 31 runs: 2 to 4 s each on 4 vCPUs, summing to 76 s.", "Its runs, timed or not, include those on the perfect crystal, and any on an element, but not those behind its hull of competing phases."]}}